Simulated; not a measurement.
{"formula": "CsKHgCl4", "space_group": "P2_1/m", "property": "relaxed structure and formation energy", "method": {"name": "r²SCAN+rVV10", "program": "dft"}, "notes": ["A learned potential took the relaxation's first steps, and DFT finished it. No distortion of lower symmetry was looked for, except any that an order of spins or orbitals brings, so the crystal may be unstable against one.", "The values with spin–orbit coupling rest on a further run, with no atom moved. All the others leave it out.", "The hull is built from a list of measured and predicted phases of these elements, in the same method. Most of those were relaxed by a learned potential and then loosely by DFT, which in a few left the potential's cell as it was.", "A label such as Cl1 counts that element's sites, in the structure's order.", "The formation energy is relative to bcc Cs, bcc K, solid Hg and Cl₂ molecules.", "Our list of phases has no other structure of this formula, so none was compared.", "The gap of a halide in r²SCAN+rVV10 is typically 25 to 35% too narrow, by our tests."], "values": {"formation_energy_eV_per_atom": -1.69, "energy_above_hull_meV_per_atom": 37, "cohesive_energy_eV_per_atom": 2.79, "band_gap_eV": 3.27, "gap_is_direct": true, "least_direct_gap_eV": 3.27, "density_g_per_cm3": 3.74, "volume_Å3_per_atom": 32.61, "magnetic_order": "none", "formation_energy_with_spin_orbit_eV_per_atom": -1.69, "band_gap_with_spin_orbit_eV": 3.26, "least_direct_gap_with_spin_orbit_eV": 3.26, "dimensions_of_bonding": 3, "is_polar": false, "nearest_neighbours_Å": {"Hg–Cl": 2.47, "K–Cl": 3.12, "Cs–Cl": 3.35}, "neighbours": {"Cs": "8 Cl at 3.35 to 3.75 Å", "K": "8 Cl (6 at 3.12 to 3.24 and 2 at 3.87 Å) and 2 Hg at 3.72 and 3.80 Å [1 more Cl at 4.59 Å]", "Hg": "4 Cl (1 at 2.47, 1 at 2.50 and 2 at 2.52 Å) [HgCl₄ tetrahedron, angles 96 to 115°]", "Cl1": "1 Hg at 2.50 Å, 1 K at 3.24 Å and 3 Cs (1 at 3.47 and 2 at 3.75 Å)", "Cl2": "1 Hg at 2.47 Å, 3 K (1 at 3.12 and 2 at 3.87 Å) and 1 Cs at 3.35 Å", "Cl3": "1 Hg at 2.52 Å, 2 K at 3.15 and 3.18 Å and 2 Cs at 3.53 and 3.57 Å"}, "lowest_mixture_of_other_formulas": [{"formula": "CsHgCl3", "space_group": "P3_2", "share_of_atoms": 0.714, "formation_energy_eV_per_atom": -1.502, "structure_is_from": "the Materials Project"}, {"formula": "KCl", "space_group": "Fm-3m", "share_of_atoms": 0.286, "formation_energy_eV_per_atom": -2.288, "structure_is_from": "the Materials Project"}], "energy_above_that_mixture_meV_per_atom": 37}, "structure": {"cell": {"a": 7.23, "b": 7.126, "c": 9.328, "beta": 108.24}, "sites": [["Cs", "2e", 0.2523, 0.25, 0.4432], ["K", "2e", 0.275, 0.25, 0.9423], ["Hg", "2e", 0.7329, 0.25, 0.8244], ["Cl", "2e", 0.9096, 0.25, 0.6335], ["Cl", "2e", 0.9436, 0.25, 0.09], ["Cl", "4f", 0.5138, 0.0124, 0.2298]], "relaxed_in": "r²SCAN+rVV10", "before_relaxation": {"source": "a calculated one from the Alexandria database", "space_group": "P2_1/m", "cell": {"a": 7.648, "b": 7.47, "c": 9.461, "beta": 107.59}, "sites": [["Cs", "2e", 0.243, 0.25, 0.441], ["K", "2e", 0.2831, 0.25, 0.9443], ["Hg", "2e", 0.741, 0.25, 0.824], ["Cl", "2e", 0.9289, 0.25, 0.6445], ["Cl", "2e", 0.9512, 0.25, 0.0844], ["Cl", "4f", 0.4948, 0.004, 0.2304]]}}, "notes_on_the_results": {"notes": ["No moments survive from a start with parallel spins.", "The band gap is direct, at Γ. The valence bands are as high at the zone-boundary point k = (0.5, 0, 0), to within 0.01 eV. Here k is in the reciprocal axes of the conventional cell."], "on_the_method": {"known_error": "On compounds with a large volume per atom in our tests, it missed measured formation enthalpies by 0.06 eV per atom and volumes by 1.7% on average. Its competing phases and elements may have used any of our builds. Put on one zero, their energies agreed within 0.13 meV per atom in nine of ten, but about one magnetic run in fifty ended in another state."}}, "run_times": {"relaxation_and_ground_state": ["The learned potential PET-MAD, first guess at the structure, which DFT may not use (14 atoms): 16 s on 4 vCPUs (AMD EPYC).", "r²SCAN+rVV10 single point, 2 runs (14 atoms): 8 s (18 k-points) and 35 s (24 k-points, spin-polarised) on 4 vCPUs (Intel Xeon).", "r²SCAN+rVV10 single point (14 atoms, 90 k-points): 9 s on 16 vCPUs (Intel Xeon).", "r²SCAN+rVV10 relaxation (14 atoms, 24 k-points, 6 steps): 15 s on 16 vCPUs (Intel Xeon).", "r²SCAN+rVV10 single point with band energies, 2 runs (14 atoms, 24 k-points): 7 s (bands at 76 k-points) and 11 s (bands at 21 k-points) on 16 vCPUs.", "r²SCAN+rVV10+SOC single point with band energies (14 atoms, 18 k-points, bands at 13 k-points): 46 s on 16 vCPUs (Intel Xeon).", "Together these used 27 vCPU-minutes."]}}